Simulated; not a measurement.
{"formula": "TmCr2Si2", "space_group": "I4/mmm", "property": "optical response and colour of a metal", "method": {"name": "r²SCAN", "program": "our DFT code", "known_error": "In our tests on 21 metals, its reflectance near 633 nm missed the measured one by 4 percentage points in the median, but by 19 to 28 in copper, TiN and AuAl₂, and in an earlier test by 38 in VN."}, "notes": ["The spectrum is that of independent particles, without local fields or spin–orbit coupling. The free electrons' damping isn't calculated, but taken as 0.1 eV. The transitions between bands are smeared by 0.1 eV, and their lifetimes, which would smooth peaks and dips, are left out.", "A reflectance is a flat surface's at normal incidence, and the colour is that of its mirror reflection in daylight. They and ε are means over polarisations. The film is free-standing and has that mean ε, and the sunlight is AM1.5G. The sphere is far smaller than the wavelength, and a value for a range is a mean over photon energy. The dip is the lowest clear local minimum from 390 to 750 nm, and its place is only rough.", "These are the figures of the magnetic order that is given, and can change much with that order. The plasma energy and colour can be far off if the moments are false. The 4f electrons of Tm are held in the core, so every transition from or to them is missing.", "The lowest plasmon is taken as the first energy at which ε₁ rises through zero with an ε₂ under 2, or under 5 if that zero is sharp. The strongest peak of energy loss can lie far higher. Over 8 eV ε₁ often grazes zero, so the plasmon can be many eV wide, and another zero could have counted. Its energy hasn't been tested against measurement.", "The remaining notes are on the crystal's structure and ground state.", "Tm is calculated as trivalent, with its 4f electrons held in the core, so their moment and levels are left out. Its PAW file is pslibrary's, regenerated with an added f projector that was set by agreement with VASP.", "r²SCAN can give a metal moments that are too large, or that the real one lacks, and can choose the wrong order.", "r²SCAN's large moments on Cr made several metals' volumes over 5% too large in our tests."], "structure": {"cell": {"a": 3.933, "c": 10.654}, "sites": [["Tm", "2a", 0, 0, 0], ["Cr", "4d", 0, 0.5, 0.25], ["Si", "4e", 0, 0, 0.3894]], "relaxed_in": "r²SCAN", "starting_structure": "a calculated one from the Materials Project"}, "values": {"unscreened_plasma_energy_of_free_electrons_eV": 3.11, "least_unscreened_plasma_energy_over_polarisations_eV": 2.66, "polarisation_of_plasmon_and_onset": "across c", "lowest_plasmon_eV": 17.78, "interband_onset_eV": null, "reflectance_percent": {"450 nm": 40, "550 nm": 50, "633 nm": 55, "650 nm": 54}, "permittivity_at_633_nm": {"ε1": 9.5, "ε2": 28}, "dip_in_reflectance": {"wavelength_nm": 460, "reflectance_percent": 40}, "interband_ε2": {"0.5 eV": 8.1, "0.75 eV": 28, "1 eV": 25, "1.25 eV": 18, "1.5 eV": 12, "2 eV": 28, "3 eV": 19, "5 eV": 7.3}, "colour_CIELAB": {"L*": 77, "a*": 3, "b*": 10, "C*": 10}, "sunlight_absorbed_by_an_opaque_piece_percent": 51, "daylight_through_a_10_nm_film_percent": 24, "width_of_hyperbolic_range_eV": 0.0, "absorption_of_a_small_sphere_in_water_um2_per_um3": {"400 to 700 nm": 12, "700 to 1350 nm": 4.9}, "mean_interband_ε2_from_800_to_2500_nm": 20}, "ground_state": {"method": "r²SCAN", "program": "our DFT code", "energy_above_hull_meV_per_atom": 0, "magnetic_order_without_4f_moments": "antiferromagnetic"}, "notes_on_the_results": {"notes": ["The free electrons' plasma energy is 3.11 eV (3.3 across c and 2.7 along c). The plasmon is given for light polarised across c, where the crystal conducts best. That polarisation's ε₁ first rises through zero at 0.51 eV, but with an ε₂ of 17 that is too damped to count as a plasmon. The lowest zero that is sharp, or has little loss, is the plasmon at 17.78 eV.", "Up to 8 eV, the mean ε₂ of the transitions between bands has local peaks of 27 at 0.8 eV, 28 at 2.0 eV, 19 at 3.0 eV and 8.9 at 7.2 eV. For light polarised across c, the ε₂ of the transitions between bands is already over 1 at 0.3 eV, the lowest energy that is looked at, so no onset is given. A clear window, in which it stays under 1 just above the plasmon, is looked for only where the plasmon lies under 5 eV.", "At 633 nm, depending on the polarisation, it reflects 54% across c and 58% along c, a contrast of 4 points.", "Between 0.5 and 5 eV, a small sphere of it in water absorbs with its most prominent peak at 2.60 eV, where its cross-section for each volume is 18 μm² per μm³ and ε is 1.8 + 10i for the polarisation that absorbs most. By 5 eV that cross-section has risen further, to 60. The sphere's plasmon needs ε₁ near −3.5 and a small ε₂.", "From 4.78 eV to 5.76 eV, ε₁ is negative for one polarisation and positive for another, and that is the widest of several such stretches. But to count as hyperbolic it has to be larger in size than ε₂ in both, and no such range is 0.05 eV wide. Within that stretch it comes nearest at 5.52 eV, where ε is 1.6 + 7.1i across c and −1.2 + 5.6i along c."]}, "run_times": {"this_property": ["Our DFT code, r²SCAN single point with independent-particle optics (5 atoms, 1,125 k-points, 41 empty bands, spin-polarised): 8.9 min on 4 vCPUs (AMD EPYC)."]}}